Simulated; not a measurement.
{"formula": "La2SnO2", "space_group": "I4/mmm", "property": "relaxed structure and formation energy", "method": {"name": "r²SCAN", "program": "dft", "known_error": "On oxides and halides in our tests, it missed measured formation enthalpies by 0.07 eV per atom and volumes by 1% on average. Its competing phases and elements may have used any of our builds. Put on one zero, their energies agreed within 0.13 meV per atom in nine of ten, but about one magnetic run in fifty ended in another state."}, "notes": ["The values with spin–orbit coupling rest on a further run, with no atom moved. All the others leave it out.", "The hull is built from a list of measured and predicted phases of these elements, in the same method. Most of those were relaxed by a learned potential and then loosely by DFT, which in a few left the potential's cell as it was.", "The states at the Fermi level are averaged over about 0.1 eV.", "The formation energy is relative to double hcp La, grey Sn and O₂ molecules.", "Our list of phases has no other structure of this formula, so none was compared."], "caution": "Some of these results are doubtful; see the notes after them.", "structure": {"cell": {"a": 4.011, "c": 14.88}, "sites": [["La", "4e", 0, 0, 0.3334], ["Sn", "2a", 0, 0, 0], ["O", "4d", 0, 0.5, 0.25]], "relaxed_in": "r²SCAN", "before_relaxation": {"source": "a calculated one from the Alexandria database", "space_group": "I4/mmm", "cell": {"a": 4.034, "c": 14.774}, "sites": [["La", "4e", 0, 0, 0.3336], ["Sn", "2a", 0, 0, 0], ["O", "4d", 0, 0.5, 0.25]]}}, "values": {"formation_energy_eV_per_atom": -2.744, "energy_above_hull_meV_per_atom": 0, "cohesive_energy_eV_per_atom": 6.1, "band_gap_eV": 0.0, "states_at_fermi_level_per_eV_per_atom": 0.31, "unenhanced_sommerfeld_coefficient_mJ_per_K2_per_mol_of_atoms": 0.72, "density_g_per_cm3": 5.95, "volume_Å3_per_atom": 23.94, "magnetic_order": "none", "formation_energy_with_spin_orbit_eV_per_atom": -2.749, "band_gap_with_spin_orbit_eV": 0.0, "states_at_fermi_level_with_spin_orbit_per_eV_per_atom": 0.3, "dimensions_of_bonding": 3, "is_polar": false, "nearest_neighbours_Å": {"La–O": 2.36, "La–Sn": 3.77}, "neighbours": {"La": "4 O at 2.36 Å, 4 Sn at 3.77 Å and 8 La (4 at 3.77 and 4 at 4.01 Å)", "Sn": "8 La at 3.77 Å", "O": "4 La at 2.36 Å"}, "lowest_mixture_of_other_formulas": [{"formula": "La2O3", "space_group": "P-3m1", "share_of_atoms": 0.667, "formation_energy_eV_per_atom": -3.683, "structure_is_from": "the Materials Project"}, {"formula": "La2Sn3", "space_group": "P-1", "share_of_atoms": 0.333, "formation_energy_eV_per_atom": -0.837, "structure_is_from": "the Materials Project"}], "energy_above_that_mixture_meV_per_atom": -10}, "notes_on_the_results": {"notes": ["A learned potential took the relaxation's first steps, and DFT finished it. Its relaxation looked for no distortion of lower symmetry, except any that an order of spins or orbitals brings. A separate calculation of its harmonic phonons, in the same method, gave an imaginary mode. That may mean that the crystal would distort at 0 K, but in a metal or a magnet it can also be only an error of that calculation. These values are for the structure as given.", "Through its 4 O, La shares edges with 4 La, and corners with 4 La (La–O–La 117°). That count leaves out Sn.", "The relaxed crystal is itself among the listed phases, one from Alexandria.", "No lower state came from starting with parallel spins."]}, "run_times": {"relaxation_and_ground_state": ["The learned potential PET-MAD, first guess at the structure, which DFT may not use (5 atoms): 14 s on 4 vCPUs (AMD EPYC).", "r²SCAN single point, 5 runs (5 atoms): from 5 s (72 k-points, spin-polarised) to 8 s (800 k-points) on 4 vCPUs (AMD EPYC), summing to 34 s.", "r²SCAN relaxation (5 atoms, 400 k-points, 5 steps): 13 s on 4 vCPUs (AMD EPYC).", "r²SCAN single point with band energies (5 atoms, 400 k-points, bands at 172 k-points): 13 s on 4 vCPUs (AMD EPYC).", "r²SCAN single point with density of states (5 atoms, 147 k-points, 1,176-point k-mesh for the density of states): 7 s on 4 vCPUs (AMD EPYC).", "r²SCAN+SOC single point with density of states (5 atoms, 147 k-points, 1,176-point k-mesh for the density of states): 8 s on 16 vCPUs (AMD EPYC).", "Together these used 7.5 vCPU-minutes."]}}